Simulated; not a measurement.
{"formula": "AgCrF5", "space_group": "C2/m", "property": "refractive index and optical absorption", "method": {"name": "r²SCAN+U by independent particles, moved to HSE06's gap, without excitons, local fields, phonons or spin–orbit coupling", "program": "dft", "known_error": "We have no test on magnets, and in our tests on 54 other crystals with direct gaps over 1.2 eV, it missed the refractive index measured below the gap by 3% on average."}, "notes": ["HSE06 can hold up moments and open a false gap in a compound that is really a metal, as many with one d electron or a mixed valence are.", "The onsets share the error of HSE06's gap. In our tests on 44 magnetic insulators of 3d metals, HSE06 missed the measured gap, mostly an edge of absorption, by 0.7 eV on average, and was usually too wide.", "The remaining notes are on the crystal's structure and ground state.", "r²SCAN+U can choose the wrong magnetic order, or give one to a crystal that really has none."], "caution": "Some of these results are doubtful; see the notes after them.", "structure": {"cell": {"a": 7.259, "b": 7.937, "c": 3.828, "beta": 116.25}, "sites": [["Ag", "2a", 0, 0, 0], ["Cr", "2b", 0, 0.5, 0], ["F", "2d", 0, 0.5, 0.5], ["F", "4g", 0, 0.2621, 0], ["F", "4i", 0.2088, 0, 0.7475]], "relaxed_in": "r²SCAN+U (U = 1 eV on Cr)", "starting_structure": "a calculated one from the Alexandria database"}, "values": {"refractive_index_at_long_wavelengths": 1.81, "electronic_permittivity": 3.28, "refractive_index_at_589_nm": 2.17, "refractive_index_at_589_nm_by_polarisation": {"nearly perpendicular to the ab plane": 1.62, "along b": 1.87, "at 4° from a": 2.83}, "birefringence_at_long_wavelengths": 0.524, "birefringence_at_589_nm": 1.203, "abbe_number": null, "onset_of_direct_absorption_at_1_per_μm_eV": 2.37, "onset_above_band_gap_eV": 0.21, "onset_of_direct_absorption_at_10_per_μm_eV": 2.43, "direct_absorption_at_589_nm_per_μm": 0, "efficiency_of_an_ideal_solar_cell_0.5_μm_thick_by_direct_absorption_percent": 16.3}, "ground_state": {"method": "r²SCAN+U", "program": "dft", "energy_above_hull_meV_per_atom": 33, "magnetic_order": "antiferromagnetic"}, "notes_on_the_results": {"notes": ["Every transition is moved up by 1.64 eV, which makes the least direct gap 2.17 eV, as in HSE06. That is also its band gap, to within 0.02 eV.", "The transition across r²SCAN+U's least direct gap is forbidden or nearly so: its Kane energy 2|p|²/m is under 0.01 eV. No transition at that point up to 3.0 eV higher has a mean Kane energy of 1 eV.", "Some polarisation reaches 1 per μm at 2.17 eV, and at 2.53 eV all of them do, a spread of 0.36 eV. The first polarisation lies along b and the last nearly perpendicular to the ab plane, 90° apart. In between, the strongest absorption falls back to 1.9 per μm, at 2.37 eV.", "Up to 9 eV, the mean ε₂, smoothed, has 5 peaks, of which the lowest in energy and the most prominent are 6.5 at 2.6 eV, 0.56 at 3.8 eV, 3.0 at 6.5 eV and 1.3 at 8.0 eV.", "The mean index rises by 0.6131 from 656 to 486 nm, for an Abbe number of 1.9, which doesn't count, since the crystal absorbs at or near those wavelengths.", "Sunlight (AM1.5G) offers 11.4 mA/cm² above the band gap of 2.15 eV, of which a film 500 nm thick on a mirror, with no reflection at its front, absorbs 9.5. With only the radiative loss of a perfect absorber with that gap, a film's efficiency would be 16.3%. That is as uncertain as the absorption near the edge.", "The shift exceeds the gap that it corrects, so the strength of the absorption near the edge is uncertain. Where that absorption is strong, the index is uncertain too, even at long wavelengths. In a magnet one shift for all transitions is crude, and those within an ion's own shell, which colour many such crystals, are missing.", "The remaining notes are on the crystal's structure and ground state.", "The crystal's relaxation began in space group Immm with 7 atoms in the primitive cell, and didn't keep that symmetry.", "The crystal has moments on Ag, which has no U, and in our tests on such compounds the gap in r²SCAN+U was typically a third of HSE06's."]}, "run_times": {"this_property": ["HSE06 single point with band energies (14 atoms, 36 k-points, bands at 9 k-points, spin-polarised): 43 s on 16 vCPUs (AMD EPYC).", "r²SCAN+U single point with independent-particle optics, 2 runs (14 atoms, 200 k-points, spin-polarised): 30 s (1 k-point for the optics, 29 empty bands) and 11 min (53 empty bands) on 16 vCPUs (AMD EPYC).", "Together these used 3.3 vCPU-hours."]}}